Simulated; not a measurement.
{"formula": "AgPu2O8", "space_group": "C2/m", "property": "band gap", "method": {"name": "HSE06, without phonons or spin–orbit coupling", "program": "dft", "known_error": "We have no test on such magnets, and in our tests on four magnetic dioxides of actinides HSE06 missed the measured gap by 0.3 eV on average."}, "notes": ["Whether the gap is direct is judged in the zone of the magnetic cell, which is twice as large as the crystal's primitive cell and folds its bands.", "Spin–orbit coupling, which is left out, splits a partly filled f shell, and may change this gap markedly.", "The remaining notes are on the crystal's structure and ground state.", "A partly filled 5f shell has several states in r²SCAN, and a calculation can end in one that is up to 0.1 eV per atom above the lowest, with another gap and another ranking of the magnetic orders.", "r²SCAN puts the filled 5f levels of plutonium too high and the empty ones too low, so the real gap may be much wider than r²SCAN's, as it was by 1.5 to 2 eV in our tests of three dioxides.", "r²SCAN can choose the wrong magnetic order, or give one to a crystal that really has none."], "caution": "The crystal's structure or ground state is in some doubt; see the notes after the results.", "structure": {"cell": {"a": 9.399, "b": 6.869, "c": 6.977, "beta": 134.27}, "sites": [["Ag", "2a", 0, 0, 0], ["Pu", "4i", 0.4956, 0, 0.2413], ["O", "4i", 0.3071, 0, 0.2903], ["O", "4i", 0.3183, 0, 0.79], ["O", "8j", 0.0076, 0.2379, 0.7624]], "relaxed_in": "r²SCAN", "starting_structure": "a calculated one from the Alexandria database"}, "values": {"band_gap_eV": 1.49, "gap_type": "indirect", "least_direct_gap_eV": 1.76, "band_gap_with_spin_orbit_eV": null}, "ground_state": {"method": "r²SCAN", "program": "dft", "energy_above_hull_meV_per_atom": 169, "band_gap_eV": 0.22, "band_gap_with_spin_orbit_eV": 0.19, "magnetic_order": "antiferromagnetic"}, "notes_on_the_results": {"notes": ["HSE06 with spin–orbit coupling isn't set up here for magnets. The change that the coupling makes in r²SCAN would leave a gap of 1.46 eV, but what it does to this partly filled shell there needn't hold in HSE06.", "The remaining notes are on the crystal's structure and ground state.", "The ground state's moments on plutonium are the spins alone, without the orbital moments that spin–orbit coupling brings. The real moments on plutonium, and their order, may be quite different, or they may vanish."]}, "run_times": {"this_property": ["HSE06 single point with band energies, 2 runs (22 atoms, 30 k-points, bands at 5 k-points, spin-polarised): 11 to 15 min each on 16 vCPUs (Intel Xeon).", "PBEsol+U single point, 4 runs (22 atoms, 16 k-points, spin-polarised): 45 to 74 s each on 4 vCPUs (Intel Xeon), summing to 4.5 min.", "PBEsol+U search for the lowest filling of the orbitals (22 atoms, 16 k-points, spin-polarised, light settings): 1.8 min on 4 vCPUs (Intel Xeon).", "Together these used 7.5 vCPU-hours."]}}